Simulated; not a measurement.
{"formula": "Zr5Bi", "space_group": "P-62m", "property": "electric field gradients and quadrupole couplings", "method": {"name": "r²SCAN", "program": "dft", "known_error": "In our tests on 74 crystals, none a known magnet or with a U, 83 quadrupole couplings lay typically 10% from the measured ones, but small ones can be far off, and in four salts with nearly degenerate d orbitals Fe's Mössbauer splittings were mostly 1.6 to 3 times too large."}, "notes": ["The gradients are for atoms at rest. Vzz is the tensor's principal value of largest size. A coupling is the size of eQVzz/h, for the isotope's tabulated quadrupole moment Q (Stone, IAEA, INDC(NDS)-0833, 2021, and for Bi arXiv:2503.19488). A site's number counts its element's sites in the structure's order. The gradients are calculated with harder PAW data than usual, which can change the gradients at elements other than Bi by about a tenth.", "Spin–orbit coupling is left out, which can move the gradients at and beside Bi. In our tests it moved some heavy elements' by next to nothing, and Bi's in Bi₂Se₃ by over half.", "The gradients are those of the magnetic state, whose order, uneven filling of the orbitals or slight distortion can give a site a gradient or an asymmetry that the structure's symmetry forbids. Where it makes a site's atoms differ, the largest is given. An NQR line leaves out the hyperfine field of that order, which would split it."], "caution": "Some of these results are doubtful; see the notes after them.", "structure": {"cell": {"a": 5.578, "c": 5.212}, "sites": [["Zr", "2c", "1/3", "2/3", 0], ["Zr", "3g", 0.3203, 0, 0.5], ["Bi", "1a", 0, 0, 0]], "relaxed_in": "r²SCAN", "starting_structure": "a calculated one from the Open Quantum Materials Database"}, "values": {"sites": {"Zr1": {"Vzz_1e21_V_per_m2": 1.71, "asymmetry": 0.0, "isotope": "91Zr", "quadrupole_coupling_size_MHz": 7.26, "highest_NQR_line_MHz": 2.18}, "Zr2": {"Vzz_1e21_V_per_m2": -3.11, "asymmetry": 0.0, "isotope": "91Zr", "quadrupole_coupling_size_MHz": 13.3, "highest_NQR_line_MHz": 3.98}, "Bi": {"Vzz_1e21_V_per_m2": -22.3, "asymmetry": 0.0, "Vzz_axis": "along c", "isotope": "209Bi", "quadrupole_coupling_size_MHz": 228, "highest_NQR_line_MHz": 38.0}}}, "ground_state": {"method": "r²SCAN", "program": "dft", "energy_above_hull_meV_per_atom": 115, "magnetic_order": "ferromagnetic", "kind_of_order_is_decided_in_this_method": false}, "notes_on_the_results": {"notes": ["By Löwdin's projections, Bi's p orbital along the axis of Vzz holds 1.25 electrons, and the two across it 1.19 each on average. These counts move charge from anions to cations, so they compare only between sites with like neighbours, and to about 0.03 electron. In our tests an imbalance of under 0.2 electron followed the gradient poorly.", "At Zr1 and Zr2, a coarser mesh of k-points may change the gradient by up to a quarter, or by 0.04 × 10²¹ V/m² where it is small.", "The remaining notes are on the crystal's structure and ground state.", "Another structure of this formula, one from Alexandria in space group Cmmm, lies 61 meV per atom below the crystal.", "The magnetic order is undecided, since the lowest states are too close to rank with confidence. DFT often gives a metal weak moments that the real one lacks, so this one's may not be real."]}, "run_times": {"this_property": ["r²SCAN single point with electric field gradients, 2 runs (6 atoms, spin-polarised, 800 eV cutoff): 70 s (12×12×12 k-mesh) and 89 s (3,600 k-points) on 16 vCPUs (AMD EPYC).", "r²SCAN single point (6 atoms, 810 k-points, spin-polarised): 2.5 min on 4 vCPUs (Intel Xeon).", "Together these used 53 vCPU-minutes."]}}